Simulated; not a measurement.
{"formula": "AlIrO4", "space_group": "Cmmm", "property": "surface energy and work function", "of": {"face": "(1 0 0)", "termination": "O, with AlIrO2 at 1.93 Å beneath it as cut"}, "method": {"name": "r²SCAN on a slab", "program": "dft", "known_error": "In our r²SCAN tests on four faces of Fe and Ni, work functions were 0.25 to 1.0 eV too low, and Fe's mean surface energy matched measurement; other magnets' are untested."}, "notes": ["Those differ slightly, which adds to the error of any difference between the runs, and can by itself fail a check.", "The slab was started in the crystal's magnetic order, and no other was tried at the face.", "The surface stress is rough: in our test on one face of a metal, it went from 0.8 to 1.9 N/m with the mesh and the thickness.", "The moments are sizes, for each element's outermost atoms, however deep those lie. Each is within a sphere whose radius is about 0.4 of its atom's shortest bond, so a change in that bond at the face changes the value by that alone.", "The cut isn't flat, but goes round some atoms.", "The cut breaks 21.1 Al–O (1.92 Å) bonds per nm², for the two new faces together.", "The slab is bare and stoichiometric. A learned potential (PET-OMat) chose its cut and starting positions, from which r²SCAN relaxed it. A reconstruction may have been missed, and no other thickness was tried.", "The values leave out spin–orbit coupling.", "The remaining notes are on the crystal's structure and ground state.", "The ground state's two gaps alone don't show whether spin–orbit coupling has inverted the bands.", "Without a U, r²SCAN can turn an insulating oxide or halide with moments into a metal.", "The magnetic orders were compared without spin–orbit coupling, which is strong on Ir, and can change which is lowest.", "r²SCAN can give a metal moments that are too large, or that the real one lacks, and can choose the wrong order."], "caution": "The crystal's structure or ground state is in some doubt; see the notes after the results.", "values": {"surface_energy_J_per_m2": 1.82, "work_function_eV": 7.12, "tensile_surface_stress_averaged_over_directions_N_per_m": 2.9, "outer_atoms_move_out_from_slab_middle_A": {"O": 0.07}, "moment_within_spheres_of_topmost_atoms_μB": {"Ir": 0.46}, "their_moment_within_spheres_in_the_crystal_μB": {"Ir": 0.67}}, "structure": {"cell": {"a": 6.226, "b": 6.291, "c": 3.018}, "sites": [["Al", "2a", 0, 0, 0], ["Ir", "2c", 0.5, 0, 0.5], ["O", "4h", 0.1907, 0, 0.5], ["O", "4i", 0, 0.3019, 0]], "relaxed_in": "r²SCAN", "starting_structure": "a calculated one, made by putting other elements into a structure from the Materials Project or the Crystallography Open Database and relaxing it with the learned potential PET-OMat", "slab": {"atoms": 48, "thickness_A": 12.5, "surface_cell": {"a": 6.04, "b": 6.29, "gamma": 90.0}}}, "ground_state": {"method": "r²SCAN", "program": "dft", "energy_above_hull_meV_per_atom": 41, "magnetic_order": "antiferromagnetic"}, "notes_on_the_results": {"notes": ["The remaining notes are on the crystal's structure and ground state.", "The crystal lies 41 meV per atom above another structure of this formula, one from Alexandria in space group I4_1md.", "By the formula's charges, its Ir has four 5d electrons, and in an octahedron spin–orbit coupling usually leaves such an ion with no moment (J = 0). So the real crystal may well have no moments on Ir, and no order of them. In our tests K₂OsBr₆ and Ba₂YIrO₆ kept their moments even with the coupling, though both are really non-magnetic (Warzanowski et al., doi:10.1103/PhysRevB.108.125120, 2023; and Hammerath et al., arXiv:1707.06027, 2017)."]}, "run_times": {"this_property": ["The learned potential PET-OMat, first guess at the structure, which DFT may not use (12 atoms): 7 s on 4 vCPUs (Intel Xeon).", "The learned potential PET-OMat, screening and relaxations of candidate slabs, 3 runs (at most 96 atoms): from 83 s (1 face) to 5.5 min (13 faces) on 16 vCPUs, summing to 11 min.", "r²SCAN relaxation in a fixed cell (48 atoms, 36 k-points, spin-polarised, cell with vacuum, 4 steps): 39 s on 16 vCPUs (AMD EPYC).", "r²SCAN single point (48 atoms, 81 k-points, spin-polarised, cell with vacuum): 4 s on one H100 GPU.", "r²SCAN single point (12 atoms, 1,701 k-points, spin-polarised): 28 s on 16 vCPUs (AMD EPYC).", "r²SCAN relaxation in a fixed cell, 2 runs (72 atoms, 30 k-points, spin-polarised, cell with vacuum, 6 steps): 77 to 98 min each on 16 vCPUs (Intel Xeon).", "r²SCAN single point, 8 runs (spin-polarised): from 28 s (24 atoms, 960 k-points) to 9.4 min (72 atoms, 63 k-points, cell with vacuum) on 16 vCPUs, summing to 25 min.", "r²SCAN relaxation in a fixed cell, 3 runs (spin-polarised, cell with vacuum): from 1.8 min (48 atoms, 36 k-points, 6 steps) to 13 min (72 atoms, 25 k-points, 9 steps) on 16 vCPUs (Intel Xeon), summing to 19 min.", "r²SCAN single point with band energies (36 atoms, 117 k-points, bands at 35 k-points, spin-polarised, cell with vacuum): 78 s on 16 vCPUs (AMD EPYC).", "Together these used 62 vCPU-hours and 4 s of an H100.", "These runs were for 5 cuts of its faces together."]}}